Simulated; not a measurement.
{"material": "amorphous Ba₃₁Ti₁₀Te₅₉ oxide", "family": "optical oxide films and glasses", "design": {"base": "Te", "second": "Ti", "second_percent": 10, "third": "Ba", "third_percent": 31, "fourth": null, "fourth_percent": 0}, "nominal_atomic_percent": {"Ba": 11.52, "O": 62.83, "Te": 21.93, "Ti": 3.72}, "method": "One cell of this glass, which learned potentials quenched from the melt and DFT then relaxed. One cell's values scatter about the glass's. Springs kept the hot anions from pairing. So fast a quench leaves more disorder than a real glass has, and the composition may really crystallise or unmix. VASP then calculated the cells in r²SCAN+rVV10 at one k-point, without spin. A cell counts as relaxed if no force is over 0.15 eV/Å. A learned potential proposes how the ions follow a strain or a field, and directions in which it slides are pinned. That can leave one cell's modulus a fifth too high. The moduli are Voigt's averages, an upper bound. Neighbours are counted within 1.32 times the cation's usual distance to its three nearest anions, and their means are over the cations. The mean bond length averages each kind of bond's median. The formation energy is from the elements' crystals and molecules, whose runs had their own cutoff and k-meshes, with no correction. The electrons' responses are plain r²SCAN's. The spectrum is of independent electrons on a finer mesh, with the empty bands raised by HSE06's shift. Tauc's line is fitted where α is 30,000 to 200,000 per cm, and no gap is given where it ends well below the cells' lowest transitions. The index is at 633 nm, from ε∞ in a finite field, with that spectrum's dispersion.", "check_against_measurements": {"summary": "Against measurements on dense films and bulk glasses of oxides and oxynitrides, this method's mean error, and its root-mean-square error in a change, were: density 1% low and 5% (45 cases); Young's modulus 18% low and 21% (29 cases); index 1% high and 3% (34 cases); dielectric constant κ 3% low and 37% (76 cases); Tauc gap 13% low and 23% (31 cases, and 1 with no value). Over amorphous materials of all sorts, they were 1% high and 2% for 50 bond lengths, and 1% high and 13% for 53 coordination numbers. No formation energy or thermal conductivity was compared.", "properties": {"density": {"bar": "met", "least_change_taken_as_resolved": "12%"}, "Young's modulus": {"bar": "missed, with an error in a change of 21% (23% among films), against a bar of 11% and 64% for predicting no change", "least_change_taken_as_resolved": "26%"}, "refractive index": {"bar": "missed, with an error in a change of 4.1% among films, against a bar of 3.5% and 19% for predicting no change", "least_change_taken_as_resolved": "7%"}, "dielectric constant κ": {"bar": "missed, with an error in a change of 37% (45% among films), against a bar of 15% and 90% for predicting no change", "least_change_taken_as_resolved": "57%"}, "Tauc gap": {"bar": "missed, with an error in a change of 23%, against a bar of 9% and 39% for predicting no change", "least_change_taken_as_resolved": "26%"}, "mean bond length": {"bar": "missed, with an error in a change of 2.7% among films, against a bar of 2% and 22% for predicting no change", "least_change_taken_as_resolved": "4%"}, "mean coordination number": {"bar": "missed, with an error in a change of 13% (15% among films), against a bar of 10% and 69% for predicting no change", "least_change_taken_as_resolved": "17%"}}}, "atoms_in_the_cell": {"Ba": 11, "O": 63, "Te": 22, "Ti": 4}, "density_g_per_cm3": 5.379, "youngs_modulus_gpa": 42.083, "mean_coordination": 5.27, "mean_bond_length_angstrom": 2.323, "formation_energy_ev_per_atom": -1.942, "static_dielectric_constant": 17.742, "refractive_index": 2.049, "tauc_gap_ev": 4.032, "bulk_modulus_gpa": 37.63, "shear_modulus_gpa": 16.018, "electronic_dielectric_constant": 3.993, "hse06_gap_between_levels_at_gamma_ev": 3.986, "failures": [], "structure_from_the_learned_potential": {"cubic_cell_side_angstrom": 11.879, "positions_angstrom": {"Ba": [[5.962, 0.565, 6.254], [8.723, 10.084, 8.99], [9.283, 5.835, 10.14], [8.406, 9.841, 4.495], [3.172, 9.049, 1.329], [8.822, 1.404, 11.277], [0.079, 4.23, 7.834], [3.17, 1.178, 2.784], [9.072, 4.795, 2.149], [11.173, 0.175, 2.176], [0.275, 9.271, 10.314]], "O": [[2.126, 10.418, 8.984], [5.914, 2.087, 1.471], [6.203, 9.751, 8.521], [5.772, 9.066, 0.464], [2.552, 4.034, 7.889], [1.707, 11.098, 0.586], [7.037, 6.386, 0.886], [4.666, 11.359, 1.264], [6.828, 4.905, 9.846], [8.144, 8.64, 6.886], [2.71, 4.795, 0.236], [4.253, 8.239, 7.641], [0.783, 5.304, 10.258], [1.319, 10.402, 3.596], [8.444, 11.492, 6.602], [9.721, 0.479, 4.33], [6.842, 6.887, 8.335], [9.357, 4.785, 7.67], [1.821, 1.164, 8.018], [5.364, 9.337, 3.078], [6.739, 4.206, 7.146], [11.391, 5.926, 3.266], [5.966, 6.989, 5.738], [7.736, 4.888, 4.682], [5.962, 9.726, 5.757], [4.872, 2.391, 4.462], [4.068, 11.394, 4.639], [10.208, 10.272, 0.124], [6.916, 11.615, 0.203], [4.735, 11.584, 10.199], [8.784, 1.759, 1.929], [6.258, 2.022, 10.654], [4.045, 11.103, 7.583], [1.85, 9.053, 6.494], [10.74, 3.288, 10.565], [10.706, 6.272, 0.538], [1.511, 2.787, 10.162], [0.484, 8.222, 1.856], [11.36, 3.178, 2.782], [4.34, 2.396, 7.056], [8.103, 7.334, 3.68], [8.055, 9.789, 1.857], [0.326, 6.639, 6.732], [4.405, 6.814, 11.822], [7.993, 3.834, 11.826], [11.725, 11.249, 7.861], [8.439, 8.343, 11.181], [10.874, 9.108, 5.816], [2.096, 2.369, 5.157], [10.43, 4.076, 5.309], [2.882, 6.665, 2.534], [6.785, 11.802, 3.14], [2.76, 3.912, 2.881], [4.645, 3.933, 9.55], [0.888, 1.757, 0.58], [1.906, 7.501, 8.949], [10.476, 8.019, 8.56], [3.59, 1.548, 0.108], [9.527, 0.705, 8.882], [1.717, 7.399, 11.599], [8.357, 2.292, 6.123], [11.661, 0.204, 10.521], [10.599, 9.656, 3.156]], "Te": [[10.469, 7.495, 6.741], [7.162, 1.761, 2.864], [2.573, 6.107, 10.497], [5.713, 5.314, 8.275], [0.254, 8.911, 3.922], [1.932, 11.244, 7.267], [9.37, 8.799, 0.933], [0.482, 6.377, 1.457], [4.398, 9.579, 4.692], [3.623, 3.377, 5.456], [6.217, 7.448, 11.47], [3.364, 2.595, 8.778], [9.697, 0.9, 6.124], [4.337, 9.953, 9.109], [0.462, 3.612, 11.522], [6.62, 6.348, 4.097], [3.74, 5.146, 1.87], [2.495, 7.433, 7.136], [11.394, 1.008, 8.848], [6.159, 3.782, 11.361], [1.963, 0.645, 11.255], [0.073, 4.235, 4.17]], "Ti": [[8.471, 4.144, 6.315], [6.312, 10.542, 1.575], [6.458, 8.348, 7.147], [5.25, 0.615, 11.695]]}}, "structure_relaxed_by_dft": {"cubic_cell_side_angstrom": 11.942, "positions_angstrom": {"Ba": [[5.992, 0.538, 6.27], [8.741, 10.077, 9.091], [9.257, 5.842, 10.089], [8.651, 9.954, 4.542], [3.196, 9.112, 1.295], [8.671, 1.616, 11.167], [0.108, 4.194, 7.838], [3.162, 1.16, 2.865], [9.096, 4.728, 2.038], [11.013, 0.284, 1.968], [0.231, 9.256, 10.259]], "O": [[2.188, 10.431, 9.057], [5.83, 2.034, 1.505], [6.221, 9.844, 8.533], [5.918, 9.104, 0.421], [2.574, 3.986, 7.882], [1.684, 11.249, 0.735], [7.127, 6.577, 1.438], [4.704, 11.39, 1.27], [6.834, 4.644, 9.564], [8.168, 8.726, 6.951], [2.705, 4.869, 0.221], [4.242, 8.303, 7.684], [0.868, 5.34, 10.259], [1.953, 9.988, 3.556], [8.52, 11.622, 6.605], [9.695, 0.631, 4.287], [6.841, 6.964, 8.433], [9.465, 4.766, 7.628], [1.817, 1.121, 8.135], [5.347, 9.409, 3.036], [6.883, 4.427, 6.862], [11.452, 5.82, 3.176], [6.054, 6.95, 5.879], [7.906, 4.976, 4.497], [6.034, 9.737, 5.696], [4.869, 2.4, 4.54], [4.162, 11.449, 4.679], [10.332, 10.102, 0.102], [6.933, 11.743, 0.205], [4.72, 11.619, 10.32], [8.694, 1.834, 1.793], [6.111, 2.097, 10.697], [4.078, 11.188, 7.676], [1.847, 9.094, 6.561], [10.795, 3.35, 10.635], [10.731, 6.401, 0.485], [1.494, 2.807, 10.17], [0.38, 8.222, 1.946], [11.4, 3.074, 2.758], [4.479, 2.468, 7.208], [8.131, 7.556, 3.965], [8.186, 9.918, 1.845], [0.318, 6.646, 6.817], [4.487, 6.834, 0.353], [7.859, 4.023, 11.753], [11.828, 11.246, 7.983], [8.484, 8.222, 11.373], [10.92, 9.071, 5.91], [2.172, 2.352, 5.319], [10.491, 4.051, 5.224], [2.689, 6.678, 2.55], [6.869, 11.847, 3.104], [2.478, 3.936, 2.813], [4.401, 4.086, 9.775], [0.851, 1.816, 0.532], [1.919, 7.52, 8.983], [10.463, 7.98, 8.624], [3.535, 1.532, 0.159], [9.593, 0.608, 8.981], [1.704, 7.485, 11.654], [8.408, 2.357, 6.141], [11.715, 0.162, 10.624], [11.118, 10.092, 3.388]], "Te": [[10.522, 7.48, 6.786], [7.131, 1.759, 2.833], [2.564, 6.198, 10.562], [5.855, 5.411, 8.058], [0.483, 8.91, 3.927], [1.967, 11.308, 7.374], [9.419, 8.75, 1.003], [0.439, 6.405, 1.42], [4.415, 9.627, 4.66], [3.683, 3.369, 5.621], [6.288, 7.317, 11.889], [3.388, 2.648, 8.907], [9.736, 0.98, 6.09], [4.371, 10.019, 9.18], [0.487, 3.63, 11.547], [6.707, 6.449, 4.149], [3.597, 5.163, 1.939], [2.514, 7.487, 7.179], [11.447, 0.929, 8.938], [6.01, 3.906, 11.205], [1.942, 0.628, 11.379], [0.1, 4.168, 4.081]], "Ti": [[8.671, 4.212, 6.171], [6.392, 10.602, 1.564], [6.479, 8.475, 7.121], [5.222, 0.618, 11.821]]}}, "run_times": ["melt and quench on the learned potential PET-MAD-S 1.6 (with VASP's single points, to correct its pressure), 6 runs (99 to 102 atoms): 8,649 to 14,675 s each on 4 vCPUs (AMD EPYC).", "r²SCAN+rVV10 relaxation in VASP, 6 runs (99 to 102 atoms): 919 to 5,905 s each on 16 vCPUs (AMD EPYC).", "r²SCAN response to a field in VASP, 4 runs (99 to 102 atoms): 1,152 to 5,127 s each on 16 vCPUs (AMD EPYC, Intel Xeon).", "r²SCAN+rVV10 force constants in VASP, 4 runs (99 to 102 atoms): 709 to 1,242 s each on 16 vCPUs (AMD EPYC).", "r²SCAN+rVV10 elastic constants in VASP, 6 runs (99 to 102 atoms): 1,298 to 2,225 s each on 16 vCPUs (AMD EPYC).", "HSE06 levels in VASP, 4 runs (99 to 102 atoms): 266 to 630 s each on 16 vCPUs (AMD EPYC).", "r²SCAN optical spectrum in VASP, 4 runs (99 to 102 atoms): 615 to 1,437 s each on 16 vCPUs (AMD EPYC, Intel Xeon)."]}